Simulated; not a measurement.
{"formula": "NaNbAs2O7", "space_group": "P1", "property": "Bader charges", "method": {"name": "r²SCAN, with Bader's analysis of the density", "program": "our DFT code", "known_error": "In our tests on over 100 crystals, our DFT code's and VASP's mean charges of an element differed by 0.01 e in the median, and by about 0.3 e at most, in perchlorates, where our DFT code's match a calculation with all the electrons."}, "notes": ["Sites are numbered by element in the order of the structure's list, and are given only where an element's atoms differ by 0.05 e or more.", "A Bader charge is not an oxidation state: in a salt it's usually smaller, and in an alloy it also counts how the atoms share the space.", "Our own script averages the atoms' charges, and gives any maximum of the density on a bond between two like atoms of a non-metal or metalloid to those atoms.", "The remaining notes are on the crystal's structure and ground state.", "In a wide-gap oxide of Ti, V, Nb, Ta, Mo or W, the gap in r²SCAN is typically 0 to 15% below the measured edge of absorption, by our tests."], "caution": "The crystal's structure or ground state is in some doubt; see the notes after the results.", "structure": {"cell": {"a": 5.2, "b": 5.15, "c": 6.555, "alpha": 103.32, "beta": 112.65, "gamma": 98.33}, "sites": [["Na", "1a", 0, 0, 0], ["Nb", "1a", 1.0123, 0.3228, 0.6015], ["As", "1a", 0.392, 0.8164, 0.4713], ["As", "1a", 0.5946, 0.5077, 0.1095], ["O", "1a", 0.1791, 0.0215, 0.3913], ["O", "1a", 0.3209, 0.6509, 0.6432], ["O", "1a", 0.3283, 0.2465, 0.8636], ["O", "1a", 0.324, 0.5571, 0.2241], ["O", "1a", 0.7627, 0.3022, 0.2761], ["O", "1a", 0.7473, -0.0259, 0.5898], ["O", "1a", 0.8919, 0.5364, 0.7695]], "relaxed_in": "r²SCAN", "starting_structure": "a calculated one from the Alexandria database"}, "values": {"mean_charges_e": {"Na": 0.91, "Nb": 2.84, "As": 2.35, "O": -1.21}, "charges_of_unlike_sites_e": {"As1": 2.88, "As2": 1.83, "O1": -1.26, "O2": -1.23, "O3": -1.24, "O4": -1.23, "O5": -1.24, "O6": -1.26, "O7": -0.99}, "mean_basin_volumes_Å3": {"Na": 9.6, "Nb": 9.5, "As": 12.1, "O": 15.5}}, "ground_state": {"method": "r²SCAN", "program": "our DFT code", "energy_above_hull_meV_per_atom": 29, "magnetic_order": "none"}, "notes_on_the_results": {"notes": ["The remaining notes are on the crystal's structure and ground state.", "The crystal's relaxation moved far from the starting structure."]}, "run_times": {"this_property": ["Our DFT code, r²SCAN single point with Bader charges (11 atoms, 245 k-points): 21 s on 16 vCPUs (Intel Xeon)."]}}